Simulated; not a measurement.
{"formula": "Rb3Sr2CeO6", "space_group": "C2/m", "property": "magnetic ground state among collinear orders", "method": {"name": "r²SCAN", "program": "dft", "known_error": "On oxides and halides that come out as metals without a U in our tests, it told rightly whether a magnet has a net moment or is an antiferromagnet in 25 of 44, and gave moments to 32 of 38 that have no magnetic order. Its competing phases and elements may have used any of our builds. Put on one zero, their energies agreed within 0.13 meV per atom in nine of ten, but about one magnetic run in fifty ended in another state."}, "notes": ["The moments are spins alone, and a site's is that within a sphere whose radius is about 0.4 of its atom's shortest bond.", "A label such as O1 counts that element's sites, in the structure's order.", "r²SCAN leaves the 4f electron of trivalent Ce at the Fermi level, which can make an insulator a metal. A partly filled 4f shell has several states in r²SCAN, and a calculation can end in one that is up to 0.1 eV per atom above the lowest.", "Without a U, r²SCAN can turn an insulating oxide or halide with moments into a metal.", "r²SCAN can give a metal moments that are too large, or that the real one lacks, and can choose the wrong order."], "caution": "Some of these results are doubtful; see the notes after them.", "structure": {"cell": {"a": 6.377, "b": 11.029, "c": 6.82, "beta": 108.15}, "sites": [["Rb", "2a", 0, 0, 0], ["Rb", "4g", 0, 0.3303, 0], ["Sr", "4h", 0, 0.1665, 0.5], ["Ce", "2d", 0, 0.5, 0.5], ["O", "4i", 0.2633, 0, 0.6886], ["O", "8j", 0.2119, 0.3502, 0.6858]], "relaxed_in": "r²SCAN", "starting_structure": "a calculated one from the Alexandria database"}, "values": {"magnetic_order": "ferromagnetic", "kind_of_order_is_decided_in_this_method": false, "net_moment_μB_per_formula_unit": 1.0, "magnetisation_T": 0.051, "site_moments_μB": {"Ce": 0.04, "O1": 0.16, "O2": 0.15}, "spin_polarisation_at_fermi_level_percent": -100, "whole_band_gap_of_the_insulating_spin_eV": 2.94, "list_of_orders": [{"order": "parallel spins", "energy_meV_per_magnetic_atom": 0}, {"order": "parallel spins on O2 with O1 opposed (0.2 μB on only 2/3 of the O)", "energy_meV_per_magnetic_atom": 3.4}, {"order": "spins opposed in none of the O2–O2 pairs at 3.08 Å, none of the O1–O2 pairs at 3.09 Å and all of the O1–O1 pairs at 4.38 Å (0.2 μB on only 2/3 of the O)", "energy_meV_per_magnetic_atom": 3.6}]}, "ground_state": {"method": "r²SCAN", "program": "dft", "energy_above_hull_meV_per_atom": 57}, "notes_on_the_results": {"notes": ["By their coarse meshes of k-points, the list's energies can be several meV off.", "The polarisation is averaged over about 0.1 eV, and is negative since it favours the minority spin.", "The magnetic order is undecided, since the lowest states are too close to rank with confidence. One of them has a net moment of 0.5 μB per formula unit, and the values are for another.", "No state is clearly lower than this one, of those found from 27 collinear starts. The list's distances and energies, per O, are from rougher runs with fewer k-points, on the structure relaxed from parallel spins. With the full k-points, and relaxed only where that promised a gain, the best other state lies 3.5 meV per O higher. The list leaves out further states, from +3.8 up. One rougher run, whose opposed spins are slight within the atomic spheres, ended 2.8 meV per O above parallel spins, and isn't counted among the other states.", "The ground state's Fermi level lies less than 0.1 eV below a gap of about 2.6 eV, with 1 hole between them for every 12 atoms. It is a half-metal, with its gap in the majority spin."]}}